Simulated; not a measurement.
{"molecule": "InCl2(OH2)", "what": "The cross section and rate for the ionisation of aquadichloroindium by electrons, with its polarisability, in the gas", "formula": "H2Cl2InO", "ligands": {"OH2": "aqua"}, "about": "Each species is calculated as one molecule in vacuum, in its lowest form found. Molecules are chosen to fill series, and some have never been made.", "series": ["The ions of MCl2(OH2), in the gas", "The ions of In(OH2)X2, in the gas", "The ions of InCl2L (L neutral), in the gas", "The ions of InClₙ(OH2), in the gas"], "method": {"structure": "The lowest form found of the neutral, a doublet, from starts that the learned potential OrbMol-v2 proposed. It was relaxed in ωB97X-D3(BJ), in PySCF.", "cross_section": "The binary-encounter-Bethe (BEB) model of Kim and Rudd (Phys. Rev. A 50, 3954), a formula with no fitted constant, on the binding and kinetic energies of Hartree–Fock orbitals from PySCF 2.15.1. Those are in def2-TZVP. The level with the largest share (97%) of the orbital that ωB97X-D3(BJ)'s ion lacks is moved to ωB97M-V's vertical ionisation energy, as is any that lies above that, and the others keep Hartree–Fock's energies, which are often too deep. The rates depend strongly on those levels, so they're rougher than the peak. It's the total over all the ions that a collision gives, but leaves out excitation followed by autoionisation. Orbitals of like energies are listed together. Atoms beyond Ne have that basis uncontracted, and SBKJC core potentials, after Huo and Kim (Chem. Phys. Lett. 319, 576). Ionisation from those cores is left out.", "on_G₀W₀'s_levels": "The same sum, on ωB97X-D3(BJ)'s orbitals in that basis, with their binding energies from PySCF's G₀W₀ (density-fitted, by analytic continuation), and with no level moved. Each estimates a band of the photoelectron spectrum, without spin–orbit coupling, though beyond about 20 eV a real band often breaks up into satellites. Levels that DFT puts deeper than 40 eV only keep DFT's energies, and are marked so. A level's make-up is Löwdin's, in the free atoms' orbitals. Each spin has levels of its own, which only roughly stand for the ion's multiplets.", "dipole_and_polarisability": "ωB97M-V without its VV10 term, in PySCF, with all electrons in x2c-TZVPPall and diffuse functions. The polarisability is the electronic part alone, from the dipole in small static fields."}, "checks_against_measurements": ["On 13 measured peak cross sections of main-group molecules (etchants, CO2 and halides of Si, Ga, Ge and Sn), BEB on Hartree–Fock's levels is off by a mean of 1.54 Å² (20.6%), and it misses the limits that were set beforehand (20% in values, 50% in their differences, and 85% of those with the right sign). Its mean signed error is -9.8%, and its largest is 3.71 Å². Its differences between related molecules are 38% off, and 10 of the 11 that are clearly not zero have the right sign. On those 13, BEB on G₀W₀'s levels is off by 22.7%, and misses the limits too. On 7 more (alcohols, oxides of nitrogen and C2H2), which are too few to judge, the two are off by 12.5% and 20.6%, or 16.1% and 19.5% with a rough value for SiMe4.", "The rates, and the cross sections away from the peak, aren't checked.", "On 240 measured photoelectron bands up to 20 eV, of 50 small closed-shell molecules with no metal (matched in order), G₀W₀ is off by a mean of 0.24 eV (1.6%) and at most 1.0 eV, which passes the limit of 3% that was set beforehand. On 58 measured first bands of closed shells, many with heavy atoms, G₀W₀ is off by a mean of 0.15 eV (1.3%) and at most 0.5 eV, which passes the limit of 3% that was set beforehand. Radicals' aren't checked.", "On 16 measured polarisabilities (of hydrides, halides, three metallocenes and OsO4), ωB97M-V is off by a mean of 0.31 Å³ (3.6%), which passes the limit of 6% that was set beforehand, as do its trends. It had no case like this one, so this counts as unchecked."], "vertical_ionisation_energy_eV": {"ωB97M-V": 8.6, "PBE0-D3(BJ)": 8.59, "r²SCAN-D4": 8.63, "B2GP-PLYP-D3(BJ)": 8.61, "CCSD(T)": 8.6}, "Hartree–Fock_orbitals_[binding_eV,kinetic_eV,electrons]": [[9.0, 21.9, 1, "moved to the ionisation energy"], [11.9, 23.8, 3], [12.2, 23.5, 4], [12.4, 22.3, 1], [12.5, 24.5, 1], [13.2, 24.8, 1], [13.8, 28.6, 1], [14.6, 31.2, 1], [16.8, 54.4, 2], [18.4, 55.6, 2], [21.7, 49.5, 2], [27.7, 54.9, 3], [28.1, 58.9, 1], [29.0, 122.5, 6], [29.8, 81.1, 4], [39.0, 71.5, 2], [98.5, 89.6, 6], [145.8, 59.7, 2], [561.8, 794.4, 2]], "BEB_cross_section_Å²": {"10 eV": 0.169, "12 eV": 0.414, "15 eV": 2.06, "20 eV": 4.83, "30 eV": 8.42, "50 eV": 11.5, "70 eV": 12.2, "100 eV": 11.9, "200 eV": 9.65, "500 eV": 5.82, "1000 eV": 3.58}, "its_peak": {"eV": 75, "Å²": 12.2}, "BEB_rate_coefficient_for_Maxwellian_electrons_m³_per_s": {"kT = 2 eV": {"value": 3.5e-16, "with_the_methods'_highest_and_lowest_ionisation_energies": [3.4e-16, 3.5e-16]}, "kT = 3 eV": {"value": 2.7e-15, "with_the_methods'_highest_and_lowest_ionisation_energies": [2.7e-15, 2.7e-15]}, "kT = 5 eV": {"value": 1.7e-14, "with_the_methods'_highest_and_lowest_ionisation_energies": [1.7e-14, 1.7e-14]}, "kT = 10 eV": {"value": 8.7e-14, "with_the_methods'_highest_and_lowest_ionisation_energies": [8.7e-14, 8.7e-14]}}, "on_G₀W₀'s_levels": {"G₀W₀_levels_[binding_eV,kinetic_eV,electrons,make-up]": [[8.7, 24.4, 1, "41% In 5s, 33% Cl 3p"], [11.2, 24.2, 3, "99% Cl 3p"], [11.4, 24.7, 4, "93% Cl 3p"], [11.7, 22.8, 1, "90% Cl 3p"], [11.8, 25.1, 1, "89% Cl 3p"], [12.4, 25.4, 1, "91% Cl 3p"], [13.0, 37.9, 1, "50% Cl 3p, 31% O 2p"], [13.5, 42.7, 1, "44% O 2p, 38% Cl 3p"], [15.1, 47.2, 2, "62% O 2p"], [16.7, 53.0, 2, "72% O 2p"], [20.5, 50.6, 2, "70% O 2p, 27% H 1s"], [23.9, 74.9, 3, "52% In 4d, 42% Cl 3s"], [24.2, 81.7, 1, "59% In 4d, 35% Cl 3s"], [25.4, 57.2, 3, "50% Cl 3s, 44% In 4d"], [25.4, 63.0, 1, "49% In 4d, 45% Cl 3s"], [25.4, 120.9, 6, "99% In 4d"], [34.1, 71.9, 2, "70% O 2s, 24% H 1s"], [86.0, 89.8, 6, "100% In 4p", "DFT's"], [129.1, 60.5, 2, "100% In 4s", "DFT's"], [525.1, 793.8, 2, "100% O 1s", "DFT's"]], "BEB_cross_section_Å²": {"10 eV": 0.135, "12 eV": 0.632, "15 eV": 2.63, "20 eV": 5.69, "30 eV": 9.72, "50 eV": 13.1, "70 eV": 13.7, "100 eV": 13.4, "200 eV": 10.8, "500 eV": 6.45, "1000 eV": 3.96}, "its_peak": {"eV": 73, "Å²": 13.8}, "BEB_rate_coefficient_for_Maxwellian_electrons_m³_per_s": {"kT = 2 eV": 4.2e-16, "kT = 3 eV": 3.3e-15, "kT = 5 eV": 2.1e-14, "kT = 10 eV": 1e-13}, "agreement": "Its first level, at 8.75 eV, is 2% above ωB97M-V's vertical ionisation energy. Its peak is 12% above that on Hartree–Fock's levels, and its rate at kT = 3 eV is 22% above theirs."}, "in_ωB97M-V": {"dipole_moment_D": 2.82, "mean_polarisability_Å³": 11.7}, "atoms_in_ωB97X-D3(BJ)_Å": "In 0.000 0.000 0.000; Cl -1.654 -1.610 -0.534; Cl 1.174 -0.389 2.022; O -1.666 1.035 1.355; H -1.336 0.924 2.257; H -2.436 0.456 1.266", "run_times": ["ωB97X-D3(BJ) relaxations of a neutral species, with its vibrations, and its single points in four functionals and with spin–orbit coupling, and its ions at that structure, its Hartree–Fock orbitals and its dipole in small fields, in PySCF (6 atoms): 612 s on 4 vCPUs (AMD EPYC).", "ωB97X-D3(BJ) single points of a neutral and its cation, with the neutral's Hartree–Fock orbitals and G0W0 levels, in PySCF (6 atoms): 45 s on 4 vCPUs (AMD EPYC)."]}